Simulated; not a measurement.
{"formula": "Co5Pd", "space_group": "C2/m", "property": "orbital make-up of the electronic states", "method": {"name": "r²SCAN, with Löwdin's projections of the states", "program": "our DFT code", "known_error": "In our tests on 61 crystals, our DFT code and VASP agreed within 0.05 eV on a centre and 1 point on a share nine times in ten, but another choice of orbitals often changes a share by 10 to 60% of itself, and typically moves a centre by 0.1 eV, or by 0.3 for an early metal's d and 0.7 for a metal's p."}, "notes": ["Our DFT code projects the states on free atoms' orbitals, made orthogonal by Löwdin's method, and our own script averages over energy, so counts and shares are approximate.", "A shell's centre is the mean energy of the middle 80% of its filled states, over all its element's atoms, and its marks are the means around their 10% and 90% points. Its count includes its share of the bonds, so a formally empty shell has one too.", "Energies are from the Fermi level, and states are counted down to −12 eV. A shell may have gaps between its marks, so its centre is a mean and needn't be a level. Weight in a distant band can pull a mark far out, and the centre too.", "Densities of states are of both spins, and are converged to about 5%, except beside narrow peaks and in dips. Those at the Fermi level are averaged over about 0.1 eV, so beside a steep edge they take in its tail.", "The rest of the states lies in shells that aren't named, such as most elements' outer s, or in no orbital, as between the atoms. Most metals' empty p shells aren't projected on, so their neighbours' counts and shares take in part of that weight.", "The remaining notes are on the crystal's structure and ground state.", "r²SCAN puts the magnetic metals Cr, Fe and Co too low in energy beside many of their compounds, so one that has been made can seem unstable, most of all where that element is among its competing phases.", "r²SCAN can give a metal moments that are too large, or that the real one lacks, and can choose the wrong order."], "structure": {"cell": {"a": 8.41, "b": 2.547, "c": 7.155, "beta": 114.87}, "sites": [["Co", "2a", 0, 0, 0], ["Co", "4i", 0.3307, 0, 0.1548], ["Co", "4i", 0.3356, 0, 0.6825], ["Pd", "2c", 0, 0, 0.5]], "relaxed_in": "r²SCAN", "starting_structure": "a calculated one from the Alexandria database"}, "values": {"filled_shells": {"Co 3d": {"electrons_per_atom": 7.7, "centre_eV": -2.84, "lower_mark_eV": -5.0, "upper_mark_eV": -0.9}, "Pd 4d": {"electrons_per_atom": 9.3, "centre_eV": -3.8, "lower_mark_eV": -5.8, "upper_mark_eV": -1.4}}, "states_at_the_fermi_level_per_eV_per_atom": 0.78, "mean_states_per_eV_per_atom_in_ranges_from_the_fermi_level": {"−1.5 to 0 eV": 1.04, "−0.3 to 0 eV": 0.8, "0 to 0.3 eV": 0.83, "0 to 1.5 eV": 1.13}, "shares_at_the_fermi_level_percent": {"Co 3d": 78, "Pd 4d": 9, "the rest": 13}, "states_at_the_fermi_level_per_eV_per_atom_of_its_element": {"Co 3d": 0.73, "Pd 4d": 0.42}}, "ground_state": {"method": "r²SCAN", "program": "our DFT code", "energy_above_hull_meV_per_atom": 68, "magnetic_order": "ferromagnetic"}, "notes_on_the_results": {"notes": ["Within 1.5 eV of the Fermi level the density of states, per eV and atom and averaged over about 0.1 eV, is highest (1.72) at the lower end of that range. Within 1.5 eV of the Fermi level it is lowest (0.59) at the upper end of that range."]}, "run_times": {"this_property": ["Our DFT code, r²SCAN single point with density of states (6 atoms, 15×15×15 k-mesh, 28×28×28 k-mesh for the density of states, spin-polarised): 4.8 min on 16 vCPUs (AMD EPYC)."]}}